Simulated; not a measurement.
{"material": "amorphous Ge₃₀Se₃₆Te₃₄", "nominal_atomic_percent": {"Ge": 30.0, "Se": 36.0, "Te": 34.0}, "how_its_cells_were_made": "A learned potential (a NEP) cooled 6 melts of about 100 atoms (starting temperature 1200 K) at 0.7 K/ps, under 0.3 GPa, and another, PET-MAD, annealed them. VASP, in r²SCAN+rVV10 without spin, then relaxed each glass's atoms and volume at 0 K. The melts were cooled under a load, which was chosen to bring six trial glasses near their measured densities. So fast a quench leaves more disorder than a real glass has, and the composition may really crystallise or unmix.", "cell": "Number 3 of 6. One cell's values scatter about the glass's.", "atoms_in_the_cell": {"Ge": 30, "Se": 36, "Te": 34}, "structure": {"method": "A learned potential's quench, last relaxed in r²SCAN+rVV10 by our DFT code.", "cubic_cell_side_angstrom": 14.76, "positions_angstrom": {"Ge": [[4.0, 14.11, 8.14], [7.76, 12.98, 0.78], [5.98, 5.44, 1.8], [14.2, 2.96, 9.58], [10.24, 11.4, 7.72], [3.84, 0.34, 2.41], [8.96, 11.98, 3.76], [8.79, 3.76, 0.41], [14.28, 4.08, 2.59], [10.0, 9.65, 13.17], [5.19, 8.12, 7.44], [11.41, 11.71, 13.49], [1.72, 7.72, 8.52], [4.75, 4.74, 12.83], [6.59, 2.37, 7.77], [4.99, 7.9, 4.44], [1.7, 0.2, 8.32], [1.11, 5.69, 10.8], [1.98, 13.33, 5.36], [9.33, 3.98, 6.25], [7.66, 13.55, 9.14], [14.67, 12.79, 13.03], [12.99, 8.75, 6.59], [0.7, 1.21, 0.43], [2.13, 6.84, 2.55], [3.28, 3.27, 1.97], [11.68, 2.72, 7.69], [13.65, 12.32, 7.25], [7.53, 10.18, 13.11], [6.79, 7.58, 10.72]], "Se": [[7.03, 3.76, 5.89], [13.13, 11.36, 11.89], [9.95, 4.22, 8.53], [2.99, 0.56, 0.02], [7.49, 5.71, 14.73], [10.58, 13.67, 3.51], [5.14, 0.87, 6.68], [7.3, 1.9, 14.67], [7.85, 12.27, 7.17], [5.63, 13.04, 1.96], [7.16, 12.55, 13.29], [3.64, 9.1, 8.92], [5.78, 4.03, 9.27], [3.59, 12.25, 6.73], [2.15, 5.37, 8.68], [14.75, 12.04, 5.16], [6.74, 9.95, 10.87], [4.16, 6.42, 6.1], [0.21, 13.24, 9.04], [13.18, 10.27, 8.43], [10.45, 1.93, 5.79], [2.25, 4.52, 12.5], [13.72, 4.69, 11.11], [8.64, 10.94, 1.63], [2.63, 13.04, 3.1], [11.56, 13.31, 6.83], [5.66, 3.33, 2.75], [7.16, 7.26, 8.38], [5.91, 9.64, 5.74], [3.17, 8.84, 3.26], [0.62, 8.03, 10.62], [0.3, 0.51, 2.69], [4.69, 6.62, 11.28], [6.85, 7.1, 3.25], [0.36, 3.64, 0.38], [1.31, 0.78, 6.05]], "Te": [[8.96, 6.46, 11.6], [9.84, 3.61, 2.75], [10.64, 8.51, 10.91], [9.64, 9.87, 5.23], [1.78, 4.64, 4.04], [12.99, 1.91, 3.19], [0.36, 11.56, 0.49], [11.02, 7.3, 7.36], [13.7, 0.46, 13.37], [5.91, 8.99, 0.03], [7.84, 1.58, 12.13], [13.91, 3.91, 7.17], [10.55, 14.08, 12.54], [12.28, 1.21, 9.69], [9.21, 0.24, 1.7], [13.1, 6.37, 3.19], [10.26, 5.94, 4.82], [12.11, 5.95, 14.17], [12.26, 9.84, 4.31], [10.69, 8.04, 0.41], [5.29, 2.44, 11.16], [3.64, 5.81, 0.64], [6.67, 13.07, 4.43], [14.75, 7.75, 1.44], [12.44, 12.04, 1.09], [1.79, 2.0, 10.14], [5.28, 13.33, 10.23], [8.59, 1.21, 8.99], [3.66, 9.32, 13.32], [10.58, 3.79, 13.26], [0.63, 7.91, 6.15], [2.12, 12.55, 11.65], [9.57, 12.38, 10.52], [3.37, 12.0, 14.03]]}}, "density": {"method": "The volume that VASP's r²SCAN+rVV10 gave after the learned potential's quench.", "known_error": "It was about 4% under the measured density in 32 chalcogenide glasses and films.", "g_per_cm3": 4.83}, "thermal_conductivity": {"method": "Calculated by the harmonic theory of Allen and Feldman, in r²SCAN+rVV10 without spin, by our plane-wave PAW DFT code. That relaxed the cell's atoms again at its volume, to 0.003 eV/Å, and found its force constants by perturbation theory, at 300 eV and Γ. They were interpolated to 4×4×4 wavevectors, with the long-ranged forces of the Born charges. A mode's diffusivity sums its couplings to the others by the heat flux, and we gave that sum's delta function a Gaussian's standard deviation of 0.34 meV, which is four spacings of the lower half of the modes. The modes have Bose–Einstein statistics, and the structure is frozen at every temperature. Anharmonicity, the long free paths of sound waves, any electrons' heat and a film's interfaces are left out.", "known_error": "It usually reads low, and it failed its check on changes. For about 35 chalcogenide glasses and films at room temperature, it gave a median of about 0.75 of the measured value, and 0.6 to 1.15 for eight in ten. Most bulk selenides read about 0.7, as did Ge₂Sb₂Te₅, the best-measured film, while one laboratory's films and two Te-rich glasses mostly read high. It followed the changes among bulk Ge–Ga–Se glasses, but among like tellurides it did worse than assuming none. Other temperatures are unchecked, and many such glasses soften or crystallise below 600 K.", "at_300_k_w_per_m_k": 0.137, "along_x_y_and_z_at_300_k_w_per_m_k": [0.156, 0.118, 0.138], "by_temperature_w_per_m_k": {"100 K": 0.127, "150 K": 0.133, "200 K": 0.135, "250 K": 0.137, "300 K": 0.137, "400 K": 0.138, "500 K": 0.138, "600 K": 0.139}}, "dielectric_response": {"method": "Perturbation theory in r²SCAN+rVV10 by our DFT code, on one shifted k-point, with the ions' part from the harmonic modes at Γ. One soft mode can dominate that part in a cell.", "known_error": "These weren't checked against measurements, and defect levels in a quenched cell's gap can inflate them. In 99 chalcogenide cells the electronic constant was a median 6% above that of a method in VASP, and the static one 9%. In this cell, the program warned that the k-points may be too few for this response.", "electronic_dielectric_constant": 10.7, "static_dielectric_constant": 16.9, "mean_born_charges_e": {"Ge": 2.33, "Se": -1.64, "Te": -0.32}}, "run_times": ["r²SCAN+rVV10 relaxation, perturbation theory with a field and Allen–Feldman sums in our DFT code (100 atoms): 1,074 s on 16 vCPUs (AMD EPYC)."]}